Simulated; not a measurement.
{"formula": "La3AgMn4O12", "space_group": "P2", "property": "plasma frequency and Fermi velocity", "method": {"name": "r²SCAN+U (U = 1.7 eV on Mn)", "program": "The DFT code and BoltzTraP2 26.3.1", "known_error": "In our tests on 28 metals, its plasma frequencies missed the measured ones by 13% in the median and were mostly too high, most of all in the magnets Fe and FeSn, at 1.7 and 2.6 times the measured."}, "notes": ["BoltzTraP2 interpolated the bands from 660 irreducible k-points. The sums over the Fermi surface are at 300 K, without spin–orbit coupling. The plasma frequency is Drude's, unscreened. All electrons are taken to have one mean free path λ, which isn't calculated. Correlations that make electrons heavier are left out.", "These figures depend on the U, and this method can leave a real Mott insulator metallic.", "These are the figures of the magnetic order that is given, and can change much with that order.", "The remaining notes are on the crystal's structure and ground state.", "r²SCAN+U can choose the wrong magnetic order, or give one to a crystal that really has none."], "caution": "The crystal's structure or ground state is in some doubt; see the notes after the results.", "values": {"plasma_frequency_eV": 3.01, "rms_fermi_velocity_1e5_m_per_s": 5.82, "resistivity_times_mean_free_path_1e-16_ohm_m2": 32.3, "lowest_plasma_frequency_eV": 2.95, "highest_plasma_frequency_eV": 3.05, "resistivity_times_mean_free_path_along_best_axis_1e-16_ohm_m2": 31.3, "resistivity_times_mean_free_path_along_worst_axis_1e-16_ohm_m2": 33.5, "spin_polarisation_of_current_percent": 100}, "structure": {"cell": {"a": 5.432, "b": 5.468, "c": 7.716, "beta": 90.37}, "sites": [["Ag", "1a", 0, -0.0029, 0], ["La", "1b", 0, 0.0034, 0.5], ["La", "1c", 0.5, 0.504, 0], ["La", "1d", 0.5, 0.5066, 0.5], ["Mn", "2e", 0.001, 0.5009, 0.2455], ["Mn", "2e", 0.4994, 0.0033, 0.7545], ["O", "1a", 0, 0.4478, 0], ["O", "1b", 0, 0.5503, 0.5], ["O", "1c", 0.5, 0.0542, 0], ["O", "1d", 0.5, 0.9592, 0.5], ["O", "2e", 0.2358, 0.7641, 0.7667], ["O", "2e", 0.2397, 0.2411, 0.2862], ["O", "2e", 0.2699, 0.2734, 0.7197], ["O", "2e", 0.279, 0.7231, 0.2352]], "relaxed_in": "r²SCAN+U (U = 1.7 eV on Mn)", "starting_structure": "a calculated one from the Alexandria database"}, "ground_state": {"method": "r²SCAN+U", "program": "dft", "energy_above_hull_meV_per_atom": 33, "magnetic_order": "ferromagnetic"}, "notes_on_the_results": {"notes": ["The plasma frequency is 3.05 eV at 13° from [101], 3.04 at 22° from a and 2.95 along b, with a root mean square of 3.01.", "The resistivity times λ is 31.3 × 10⁻¹⁶ Ω m² at 12° from the normal to the bc plane, 32.0 at 12° from c and 33.5 along b, with a harmonic mean of 32.3.", "The mean plasma frequency is 3.01 eV for the majority spin and 0.00 eV for the minority spin, which add in squares. In these sums the two spins have 0.12 and 0.00 states per eV and atom. With one relaxation time, the current's spin polarisation is 100%, in favour of the majority spin.", "The remaining notes are on the crystal's structure and ground state.", "The crystal comes out as a metal with its U, which suits insulators: a U favours moments, and an order of charges or orbitals that would open a gap can be missed."]}, "run_times": {"this_property": ["r²SCAN+U single point with band energies, 6 runs (20 atoms, 392 k-points, spin-polarised): from 88 s (bands at 102 k-points) to 2.5 min (bands at 320 k-points) on 16 vCPUs (AMD EPYC), summing to 12 min.", "BoltzTraP2, band interpolation and Boltzmann transport, 3 runs (20 atoms, 5 bands): from 5 s (102 irreducible k-points) to 6 s (660 irreducible k-points) on 4 vCPUs, summing to 16 s.", "Together these used 3.4 vCPU-hours."]}}